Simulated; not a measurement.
{"formula": "In5Sn4Bi", "space_group": "P4/mmm", "property": "Mössbauer parameters", "of": {"nucleus": "119Sn"}, "method": {"name": "r²SCAN", "program": "dft", "known_error": "In our tests its isomer shifts missed 27 measured ones by 0.12 mm/s on average, and its splittings were typically a quarter off, and too large for tin(II)."}, "notes": ["The parameters are for atoms at rest. Velocities are for the γ ray of 23.87 keV. The splitting has the sign of eQVzz, for the excited level's tabulated quadrupole moment Q of −132 mb (Stone, IAEA, INDC(NDS)-0833, 2021). A site's number counts its element's sites in the structure's order.", "The isomer shift is against CaSnO₃ or SnO₂, from the density at the nucleus by a straight line that is fitted to the measured shifts of 27 sites. How well it ranks similar crystals hasn't been tested.", "Spin–orbit coupling is left out, which can move the gradients at and beside In, Sn and Bi. In our tests it moved some heavy elements' by next to nothing, and Bi's in Bi₂Se₃ by over half.", "The remaining notes are on the crystal's structure and ground state.", "r²SCAN puts grey tin, the reference for Sn, about 0.1 eV per atom too far below white tin, the metal (against the real difference in Mehl et al., arXiv:2010.07168). So a metal's formation energy can be about 0.1 eV too high for each Sn atom, as our fit to measured intermetallics also finds, with a wide scatter. That changes its energy above the hull only where elemental Sn is a competing phase."], "values": {"sites": {"Sn1": {"isomer_shift_mm_per_s": 2.89, "quadrupole_splitting_mm_per_s": 0.31, "Vzz_1e21_V_per_m2": -3.77, "asymmetry": 0, "Vzz_axis": "along c"}, "Sn2": {"isomer_shift_mm_per_s": 2.87, "quadrupole_splitting_mm_per_s": 0.29, "Vzz_1e21_V_per_m2": -3.45, "asymmetry": 0, "Vzz_axis": "along c"}}, "mean_isomer_shift_mm_per_s": 2.88}, "structure": {"cell": {"a": 3.554, "c": 21.617}, "sites": [["In", "1a", 0, 0, 0], ["In", "2g", 0, 0, 0.1969], ["In", "2g", 0, 0, 0.393], ["Sn", "2h", 0.5, 0.5, 0.0989], ["Sn", "2h", 0.5, 0.5, 0.2941], ["Bi", "1d", 0.5, 0.5, 0.5]], "relaxed_in": "r²SCAN", "starting_structure": "a calculated one from the Alexandria database"}, "ground_state": {"method": "r²SCAN", "program": "dft", "energy_above_hull_meV_per_atom": 130, "magnetic_order": "none"}, "notes_on_the_results": {"notes": ["At Sn1, a coarser mesh of k-points changes the quadrupole splitting by 0.02 mm/s.", "By Löwdin's projections, Sn1's valence shell holds 1.60 s and 2.27 p electrons, of which the p orbital along the axis of Vzz holds 0.78 electrons, and the two across it 0.74 each on average; Sn2's valence shell holds 1.59 s and 2.29 p electrons, of which the p orbital along the axis of Vzz holds 0.79 electrons, and the two across it 0.75 each on average. These counts move charge from anions to cations, so they compare only between sites with like neighbours, and to about 0.03 electron. In our tests an imbalance of under 0.2 electron followed the gradient poorly. In a few test crystals an s electron was worth about +3.6 mm/s of shift, and a p electron −0.4."]}, "run_times": {"this_property": ["r²SCAN single point with electric field gradients, 2 runs (10 atoms): 10 s (676 k-points) and 16 s (1,536 k-points) on 16 vCPUs (AMD EPYC).", "r²SCAN single point (10 atoms, 392 k-points): 35 s on 4 vCPUs (AMD EPYC).", "Together these used 9.3 vCPU-minutes."]}}